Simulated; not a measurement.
{"series": "Core levels after adsorption of HCOOH on α-Al₂O₃(0001)", "what_changes": "how the surface is ended", "about": "These values are gathered from the members' own records, and the series may have further members that aren't given here. A pair of members is compared in the methods that have both. The methods disagree on it if two put it in opposite orders, each by more than any stated margin, and it's otherwise too close to tell if one is within that margin. Signs are counted likewise. A percentage is null where the mean size is within the margin. Agreement between methods doesn't show that they're right.", "quantities": [{"quantity": "O 1s binding energy from the clean face's vacuum level, in eV", "methods_and_checks": ["Plane-wave PAW DFT in VASP 6.6.1, as the difference of total energies with and without a core hole, corrected on a surface for the hole's periodic images. Each functional takes the same structure, which r²SCAN+rVV10 in our DFT code relaxed, mostly from a learned potential's proposal. Each element's binding energies are tied to one measured line, so the functionals' agreement on their size shows little, and it's their changes between members that test them. The runs have a frozen core, and on our test molecules r²SCAN's 2p shifts of Al, Si, P and S were on average 6 to 7% larger than all-electron PySCF's, by up to 0.6 eV, and some metals' were off by as large a share or more. A small shift whose initial- and final-state parts nearly cancel can be off by a larger one. A member with unlike atoms of an element gives the sort that its note names. Unless the quantity names an element, that atom can be of another element from one member to the next, as the one that binds comes first. Outside metals each face has its own zero, its vacuum level, so a change of binding energy between faces includes that of their potentials, and spectra wouldn't show it as it stands. Members can differ in their site and coverage, and their own records have the known errors."], "members": [{"member": "bare α-Al₂O₃(0001)", "note": "1s of O in HCOOH, bonded to C, and to Al of the surface; its own record has a doubt. Its energy was slow to settle, probably as electrons drifted into a level that the hole pulls down, so every functional's value may include some or all of that transfer. Its values, but for PBEsol's, are from a second start, which stops sooner, with less transfer of electrons, and where a transfer is real the first may be the better.", "HSE06": 539.66, "PBEsol": 539.53}, {"member": "hydroxylated α-Al₂O₃(0001), with 15.3 bridging OH per nm²", "note": "1s of O in HCOOH (which has no bond to the surface), bonded to H and C", "r²SCAN": 537.79, "HSE06": 537.76, "PBEsol": 537.78}]}, {"quantity": "shift from free HCOOH's O bonded to C, in eV", "methods_and_checks": ["Plane-wave PAW DFT in VASP 6.6.1, as the difference of total energies with and without a core hole, corrected on a surface for the hole's periodic images. Each functional takes the same structure, which r²SCAN+rVV10 in our DFT code relaxed, mostly from a learned potential's proposal. Each element's binding energies are tied to one measured line, so the functionals' agreement on their size shows little, and it's their changes between members that test them. The runs have a frozen core, and on our test molecules r²SCAN's 2p shifts of Al, Si, P and S were on average 6 to 7% larger than all-electron PySCF's, by up to 0.6 eV, and some metals' were off by as large a share or more. A small shift whose initial- and final-state parts nearly cancel can be off by a larger one. A member with unlike atoms of an element gives the sort that its note names. Unless the quantity names an element, that atom can be of another element from one member to the next, as the one that binds comes first. Outside metals each face has its own zero, its vacuum level, so a change of binding energy between faces includes that of their potentials, and spectra wouldn't show it as it stands. Members can differ in their site and coverage, and their own records have the known errors."], "members": [{"member": "bare α-Al₂O₃(0001)", "note": "1s of O in HCOOH, bonded to C, and to Al of the surface; counted from free HCOOH's O bonded to C; its own record has a doubt. Its energy was slow to settle, probably as electrons drifted into a level that the hole pulls down, so every functional's value may include some or all of that transfer. Its values, but for PBEsol's, are from a second start, which stops sooner, with less transfer of electrons, and where a transfer is real the first may be the better.", "HSE06": 0.78, "PBEsol": 0.56}, {"member": "hydroxylated α-Al₂O₃(0001), with 15.3 bridging OH per nm²", "note": "1s of O in HCOOH (which has no bond to the surface), bonded to C; counted from free HCOOH's O bonded to C", "r²SCAN": -1.95, "HSE06": -1.98, "PBEsol": -1.98}]}, {"quantity": "shift from free HCOOH's O bonded to H and C, in eV", "methods_and_checks": ["Plane-wave PAW DFT in VASP 6.6.1, as the difference of total energies with and without a core hole, corrected on a surface for the hole's periodic images. Each functional takes the same structure, which r²SCAN+rVV10 in our DFT code relaxed, mostly from a learned potential's proposal. Each element's binding energies are tied to one measured line, so the functionals' agreement on their size shows little, and it's their changes between members that test them. The runs have a frozen core, and on our test molecules r²SCAN's 2p shifts of Al, Si, P and S were on average 6 to 7% larger than all-electron PySCF's, by up to 0.6 eV, and some metals' were off by as large a share or more. A small shift whose initial- and final-state parts nearly cancel can be off by a larger one. A member with unlike atoms of an element gives the sort that its note names. Unless the quantity names an element, that atom can be of another element from one member to the next, as the one that binds comes first. Outside metals each face has its own zero, its vacuum level, so a change of binding energy between faces includes that of their potentials, and spectra wouldn't show it as it stands. Members can differ in their site and coverage, and their own records have the known errors."], "members": [{"member": "bare α-Al₂O₃(0001)", "note": "1s of O in HCOOH, bonded to H and C; counted from free HCOOH's O bonded to H and C; its own record has a doubt. Its energy was slow to settle, probably as electrons drifted into a level that the hole pulls down, so every functional's value may include some or all of that transfer. Its values, but for PBEsol's, are from a second start, which stops sooner, with less transfer of electrons, and where a transfer is real the first may be the better.", "HSE06": 0.73, "PBEsol": 0.46}, {"member": "hydroxylated α-Al₂O₃(0001), with 15.3 bridging OH per nm²", "note": "1s of O in HCOOH (which has no bond to the surface), bonded to H and C; counted from free HCOOH's O bonded to H and C", "r²SCAN": -2.96, "HSE06": -2.99, "PBEsol": -2.99}]}]}